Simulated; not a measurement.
{"formula": "InGa7O12", "space_group": "P-1", "property": "point defect", "of": {"defect": "Sn on In's site"}, "method": {"name": "r²SCAN supercell at one k-point, searched from several starting structures in PBEsol, corrected for its size, and set against HSE06's band edges", "program": "VASP 6.6.1, with our DFT code for the band edges and the permittivity, and pydefect 0.10.1 for the correction", "known_error": "Twenty donors' levels were 0.15 eV from measured ones on average, but the seven deeper than 0.1 eV were 0.4 off and the worst 1.4; formation energies were 0.5 eV off for Schottky and Frenkel pairs, nearly all in halides, and a like calculation of neutral oxygen vacancies was 0.8 eV off."}, "notes": ["Charges from +1 to −1 were calculated, in a supercell of 120 atoms whose images lie 9.9 Å apart. There, at one mean-value k-point, away from Γ, VASP relaxed eight defect structures with PBEsol, and then, with r²SCAN, the best at each charge that the defect held. A relaxation stops, often at its first step in the second functional, once it is predicted to gain under 4 meV more in the first or 8 meV in the second, and that gain is counted. One that runs out of steps may have up to 50 meV left. The size correction (after Kumagai and Oba) uses a static permittivity of 9.9 to 12.3 by axis.", "The remaining notes are on the crystal's structure and ground state.", "The gap in r²SCAN is typically 20 to 30% too narrow, by our tests."], "caution": "Some of these results are doubtful; see the notes after them.", "values": {"host_band_gap_eV": 3.94, "stable_charges": [1, 0], "transition_levels": [{"charges": "+1/0", "above_valence_band_eV": 3.9, "below_conduction_band_eV": 0.03, "kind": "shallow donor"}], "formation_energy_with_fermi_level_at_valence_band_top_eV": {"+1": -3.12, "0": 0.79}, "formation_energy_with_fermi_level_in_mid_gap_eV": -1.15, "growth_for_these_energies": {"favours_the_defect": "most", "chemical_potentials_from_elements_at_0_K_eV": {"Sn": 0.0, "In": -0.43}, "in_equilibrium_with": ["the phases into which the crystal would decompose, in its place", "elemental Sn", "solid Ga₂O₃ from the Materials Project", "solid SnO₂ from the Materials Project"]}}, "structure": {"cell": {"a": 7.648, "b": 7.747, "c": 8.508, "alpha": 72.23, "beta": 75.52, "gamma": 67.08}, "sites": [["In", "2i", 0.0227, 0.2895, 0.2882], ["Ga", "2i", 0.0923, 0.0959, 0.7071], ["Ga", "2i", 0.1645, 0.6662, 0.0469], ["Ga", "2i", 0.2274, 0.4593, 0.4589], ["Ga", "2i", 0.2801, 0.0402, 0.0355], ["Ga", "2i", 0.3498, 0.8414, 0.4509], ["Ga", "2i", 0.4175, 0.4071, 0.7948], ["Ga", "2i", 0.4774, 0.2107, 0.2099], ["O", "2i", 0.0352, 0.3173, 0.536], ["O", "2i", 0.0561, 0.2724, 0.0384], ["O", "2i", 0.1259, 0.8711, 0.1334], ["O", "2i", 0.1369, 0.8988, 0.6093], ["O", "2i", 0.2163, 0.4606, 0.6877], ["O", "2i", 0.2259, 0.4456, 0.2201], ["O", "2i", 0.3023, 0.0197, 0.8104], ["O", "2i", 0.3021, 0.0537, 0.2687], ["O", "2i", 0.3708, 0.6182, 0.8786], ["O", "2i", 0.3724, 0.6361, 0.3702], ["O", "2i", 0.4452, 0.2248, 0.4411], ["O", "2i", 0.4649, 0.1912, 0.973]], "relaxed_in": "r²SCAN", "starting_structure": "an ordered model of a disordered alloy, made by putting other elements into a structure from the Materials Project or the Crystallography Open Database and relaxing it with the learned potential PET-OMat"}, "ground_state": {"method": "r²SCAN", "program": "our DFT code", "energy_above_hull_meV_per_atom": 7, "magnetic_order": "none"}, "notes_on_the_results": {"notes": ["Aligned by the mean electrostatic potential, HSE06's valence-band top lies 0.85 eV below r²SCAN's, and its conduction-band bottom 0.31 eV above r²SCAN's, whose gap is 2.78 eV with the supercell's settings. Unless it is said below, a deep level stays put while those edges move, so its depth changes by that edge's shift.", "The level (+1/0) is shallow: no deeper state of its electron was found by a search that began in PBEsol, and a hydrogen-like model with a calculated band mass of 0.26 free-electron masses binds it by roughly 0.03 eV.", "At a charge of +1, it has 6 O at 2.04 to 2.12 Å, where In had 6 O at 2.10 to 2.21 Å.", "These energies put the crystal 7 meV per atom above its competing phases of other formulas, which is within the functional's error, so it is taken as level with them, which narrows the chemical potentials' range or fixes them.", "At a charge of −1 the extra electrons spread widely from each of the search's usual starting structures that settled in PBEsol, whose conduction band lies too low. So four distorted starting structures were relaxed again at a k-point where that band lies 1.12 eV higher. None gave a settled structure with those electrons localised in the gap. A DX centre isn't ruled out.", "O₂ is taken as no richer than at 1000 K and 1 bar, and all else is at 0 K. With the Fermi level less than 3.12 eV above the valence-band top its energy is below zero, so it would form until it had pushed the Fermi level back.", "Only the nearest neighbours are listed, so longer bonds may be left out. HSE06 often makes so wide a gap too narrow, by a few tenths of an eV or, in the widest, by over 2 eV, so levels may lie further from one edge or both than is given, and one just inside the true gap may be missed. The edges' error also passes into the formation energies of charged states, and of those with a shallow or localised carrier."]}, "run_times": {"this_property": ["Our DFT code, r²SCAN single point (40 atoms, 3×3×3 k-mesh): 18 s on 4 vCPUs (Intel Xeon 6975P-C).", "Our DFT code, HSE06 single point (40 atoms, 3×3×3 k-mesh): 2.3 min on 32 vCPUs (AMD EPYC).", "Our DFT code, r²SCAN single point with band energies (40 atoms, 48 k-points, bands at 4 k-points): 41 s on 4 vCPUs (Intel Xeon 6975P-C).", "Our DFT code, r²SCAN DFPT Γ-point phonons, permittivity and Born charges with their ground state (40 atoms, 48 k-points, further k-points of its own for the field's response): 7.9 min on 16 vCPUs (AMD EPYC).", "pydefect, finite-size charge corrections, 10 runs: 2 to 4 s each on 4 vCPUs, summing to 25 s.", "Its runs, timed or not, include those on the perfect crystal, and any on an element, but not those behind its hull of competing phases."]}}